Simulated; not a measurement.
{"formula": "NaPb2PuO6", "space_group": "R3", "property": "refractive index and optical absorption", "method": {"name": "r²SCAN by independent particles, moved to HSE06's gap, without excitons, local fields, phonons or spin–orbit coupling", "program": "dft", "known_error": "We have no test on magnets, and in our tests on 54 other crystals with direct gaps over 1.2 eV, it missed the refractive index measured below the gap by 3% on average."}, "notes": ["In a magnet one shift for all transitions is crude, and those within an ion's own shell, which colour many such crystals, are missing. With Pb and Pu, spin–orbit coupling could lower the edge by anything from almost nothing to about 1.2 eV, and no value from this spectrum is corrected for that. If p, d or f levels of Pb and Pu form a band edge, spin–orbit coupling mixes them, which can brighten a weak or forbidden transition, though not one that parity forbids. r²SCAN misplaces the f levels of Pu, so the transitions from or to them are unreliable.", "Spin–orbit coupling, which is left out, splits a partly filled f shell, and may change the gap and this spectrum markedly.", "The onsets share the error of HSE06's gap. We have no test on such magnets, and in our tests on four magnetic dioxides of actinides HSE06 missed the measured gap by 0.3 eV on average.", "Coordinates of k are in the reciprocal axes of the conventional cell.", "The remaining notes are on the crystal's structure and ground state.", "A partly filled 5f shell has several states in r²SCAN, and a calculation can end in one that is up to 0.1 eV per atom above the lowest, with another gap and another ranking of the magnetic orders.", "r²SCAN puts the filled 5f levels of plutonium too high and the empty ones too low, so the real gap may be much wider than r²SCAN's, as it was by 1.5 to 2 eV in our tests of three dioxides.", "With spin–orbit coupling a gap in r²SCAN is usually too narrow, so it needn't be nearer the real one than the gap without.", "r²SCAN can choose the wrong magnetic order, or give one to a crystal that really has none."], "caution": "The crystal's structure or ground state is in some doubt; see the notes after the results.", "values": {"refractive_index_at_long_wavelengths": 2.38, "electronic_permittivity": 5.67, "refractive_index_at_589_nm": 2.57, "refractive_index_at_589_nm_by_polarisation": {"across c": 2.61, "along c": 2.48}, "birefringence_at_long_wavelengths": 0.09, "birefringence_at_589_nm": 0.13, "abbe_number": null, "onset_of_direct_absorption_at_1_per_μm_eV": 2.55, "onset_above_band_gap_eV": 0.13, "onset_of_direct_absorption_at_10_per_μm_eV": 2.9, "direct_absorption_at_589_nm_per_μm": 0, "efficiency_of_an_ideal_solar_cell_0.5_μm_thick_by_direct_absorption_percent": 11.3}, "structure": {"cell": {"a": 6.013, "c": 14.569}, "sites": [["Na", "3a", 0, 0, 0], ["Pb", "3a", 0, 0, 0.2272], ["Pb", "3a", 0, 0, 0.7365], ["Pu", "3a", 0, 0, 0.5093], ["O", "9b", 0.0525, 0.7666, 0.5932], ["O", "9b", 0.0918, 0.3531, 0.1031]], "relaxed_in": "r²SCAN", "starting_structure": "a calculated one from the Alexandria database"}, "ground_state": {"method": "r²SCAN", "program": "dft", "energy_above_hull_meV_per_atom": 75, "magnetic_order": "ferromagnetic", "kind_of_order_is_decided_in_this_method": false}, "notes_on_the_results": {"notes": ["Every transition is moved up by 0.86 eV, which makes the least direct gap 2.44 eV, as in HSE06. The band gap in HSE06 is 2.42 eV, and without phonons nothing is absorbed between the two.", "The transition across r²SCAN's least direct gap, at the zone-boundary point k = (0, 0.5, 1), is forbidden or nearly so: its Kane energy 2|p|²/m is under 0.01 eV. The first transition at that point whose mean Kane energy is 1 eV or more lies 2.30 eV higher.", "The polarisations' onsets lie close together: their spread, from where one reaches 1 per μm to where all do, is 0.07 eV.", "Up to 9 eV, the mean ε₂, smoothed by 0.1 eV, has peaks of 5.0 at 3.9 eV, 7.3 at 6.0 eV, 8.6 at 7.0 eV and 8.7 at 7.8 eV.", "The mean index rises by 0.2809 from 656 to 486 nm, for an Abbe number of 5.6, which doesn't count, since the crystal absorbs at or near those wavelengths.", "Sunlight (AM1.5G) offers 7.3 mA/cm² above the band gap of 2.42 eV, of which a film 500 nm thick on a mirror, with no reflection at its front, absorbs 5.8. With only the radiative loss of a perfect absorber with that gap, a film's efficiency would be 11.3%.", "The remaining notes are on the crystal's structure and ground state.", "The ground state's moments on plutonium are the spins alone, without the orbital moments that spin–orbit coupling brings. The real moments on plutonium, and their order, may be quite different, or they may vanish.", "The magnetic order is undecided, since the lowest states are too close to rank with confidence."]}, "run_times": {"this_property": ["HSE06 single point with band energies, 2 runs (10 atoms, 4×4×4 k-mesh, bands at 1 k-point, spin-polarised): 93 s to 2.3 min each on 16 vCPUs (Intel Xeon).", "PBEsol+U single point, 2 runs (10 atoms, 16 k-points, spin-polarised): 7 to 9 s each on 4 vCPUs (Intel Xeon).", "PBEsol+U search for the lowest filling of the orbitals (10 atoms, 16 k-points, spin-polarised, light settings): 39 s on 4 vCPUs (Intel Xeon).", "r²SCAN single point with independent-particle optics, 2 runs (10 atoms, 400 k-points, spin-polarised): 47 s (1 k-point for the optics, 28 empty bands) and 2.7 min (45 empty bands, k·p interpolation between the k-points) on 16 vCPUs (Intel Xeon).", "Together these used 2.0 vCPU-hours."]}}